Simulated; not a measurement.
{"formula": "Ag2Pd(SO4)2", "space_group": "P-1", "property": "large polarons", "method": {"name": "r²SCAN, by Fröhlich's model and Feynman's solution of it, from the band masses, the Born charges and the vibrations at Γ", "program": "dft", "known_error": "In our tests on six simple semiconductors and halides, the electrons' coupling lay within 20% of the value that follows from measurements in five (listed by Devreese, arXiv:cond-mat/0004497) and was half of it in CuCl (whose measured phonon we took from memory), and holes, edges of d or f bands and compounds of Pb, Bi or Po weren't tested."}, "notes": ["Masses are in electron masses, at the polar phonons' energy from each band edge, and α is the Fröhlich coupling. The model leaves out short-range forces, which can trap a carrier whatever its α.", "Here k is in the reciprocal vectors of the cell that is given.", "The remaining notes are on the crystal's structure and ground state.", "r²SCAN puts Cu's and Ag's filled d levels too high, so such a compound's gap is typically 0.8 to 1.5 eV too narrow, and can close."], "structure": {"cell": {"a": 4.804, "b": 6.23, "c": 6.906, "alpha": 75.17, "beta": 83.06, "gamma": 67.78}, "sites": [["Ag", "2i", 0.3355, 0.2907, 0.2975], ["Pd", "1a", 0, 0, 0], ["S", "2i", 0.3825, 0.3004, 0.7842], ["O", "2i", 0.2175, 0.549, 0.6911], ["O", "2i", 0.2296, 0.2196, 0.9794], ["O", "2i", 0.32, 0.7069, 0.1554], ["O", "2i", 0.4257, 0.1389, 0.653]], "relaxed_in": "r²SCAN", "starting_structure": "a guess, made by putting other elements into another crystal's structure, and relaxing or resizing it with learned potentials"}, "values": {"electron_frohlich_coupling": 6.44, "electron_polaron_binding_meV": null, "electron_polaron_mass_m_e": null, "hole_frohlich_coupling": null, "hole_polaron_binding_meV": null, "hole_polaron_mass_m_e": null, "mean_longitudinal_polar_phonon_meV": 37}, "ground_state": {"method": "r²SCAN", "program": "dft", "energy_above_hull_meV_per_atom": 0, "magnetic_order": "none"}, "notes_on_the_results": {"notes": ["ε∞ is 3.62 and ε₀ is 6.68, and 1/ε∞ − 1/ε₀, as a mean over directions, is 0.128. The longitudinal polar modes that screen most lie between 11 and 140 meV. One mean stands for them only roughly.", "Electrons, at a point near k = (0.28, 0.62, 0.07): the conductivity mass is 4.4, and α uses ⟨√m⟩² = 5.1. Summed over the polar modes, α is 6.44, and with a mean phonon of 36 meV the length √(ħ/2mω) is 4.5 Å. The polaron is bound by 265 meV, and its mass is 77. With the band's anisotropy, the coupling is taken to add to the polaron's mass as α = 7.22 would in a round band. By direction and band, the masses run from about 2.4 to 15 or more, so one mass stands for them only roughly. The polaron's binding and mass count as no value, since so strongly coupled a carrier may well trap itself and hop, which a large polaron's model doesn't describe.", "Holes, at the zone-boundary point k = (0.5, 0.5, 0.5): the conductivity mass is 3.0, and α uses ⟨√m⟩² = 3.7. Summed over the polar modes, α is 5.22, and with a mean phonon of 38 meV the length √(ħ/2mω) is 5.2 Å. The polaron is bound by 213 meV, and its mass is 16. With the band's anisotropy, the coupling is taken to add to the polaron's mass as α = 5.67 would in a round band. By direction and band, the masses run from about 2.2 to 17 or more, so one mass stands for them only roughly. The polaron's mass is unsure, since at so strong a coupling it rises steeply with any error in α, and the carrier may trap itself. None of these numbers for the holes counts as a value, since in r²SCAN another valley at a point near k = (0.06, 0.18, 0.48), or a flat stretch of the band, lies within 0.05 eV of their edge, and the model leaves that out."]}, "run_times": {"this_property": ["r²SCAN DFPT Γ-point phonons, permittivity and Born charges with their ground state (13 atoms, 80 k-points, further k-points of its own for the field's response): 45 s on 16 vCPUs (AMD EPYC).", "r²SCAN single point with band energies, 2 runs (13 atoms, 60 k-points): 8 s (bands at 189 k-points) and 14 s (bands at 393 k-points) on 16 vCPUs (AMD EPYC).", "r²SCAN single point with band energies, 3 runs (13 atoms, 60 k-points): from 10 s (bands at 1 k-point) to 18 s (bands at 30 k-points) on 4 vCPUs (AMD EPYC), summing to 40 s.", "Together these used 21 vCPU-minutes."]}}